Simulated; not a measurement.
{"material": "amorphous Hf₇₀Al₁₆Si₈Ba₆ oxide", "family": "amorphous high-κ oxides", "design": {"base": "Hf", "second": "Si", "second_percent": 8, "third": "Al", "third_percent": 16, "fourth": "Ba", "fourth_percent": 6, "nitrogen": 0}, "nominal_atomic_percent": {"Al": 5.59, "Ba": 2.1, "Hf": 24.48, "O": 65.03, "Si": 2.8}, "method": "One cell of this glass, which learned potentials quenched from the melt and DFT then relaxed. One cell's values scatter about the glass's. Springs kept the hot anions from pairing. So fast a quench leaves more disorder than a real glass has, and the composition may really crystallise or unmix. VASP then calculated the cells in r²SCAN+rVV10 at one k-point, without spin. A cell counts as relaxed if no force is over 0.15 eV/Å. A learned potential proposes how the ions follow a strain or a field, and directions in which it slides are pinned. That can leave one cell's modulus a fifth too high. The moduli are Voigt's averages, an upper bound. Neighbours are counted within 1.32 times the cation's usual distance to its three nearest anions, and their means are over the cations. The mean bond length averages each kind of bond's median. The formation energy is from the elements' crystals and molecules, whose runs had their own cutoff and k-meshes, with no correction. The electrons' responses are plain r²SCAN's. The spectrum is of independent electrons on a finer mesh, with the empty bands raised by HSE06's shift. Tauc's line is fitted where α is 30,000 to 200,000 per cm, and no gap is given where it ends well below the cells' lowest transitions. The index is at 633 nm, from ε∞ in a finite field, with that spectrum's dispersion.", "check_against_measurements": {"summary": "Against measurements on dense films and bulk glasses of oxides and oxynitrides, this method's mean error, and its root-mean-square error in a change, were: density 1% low and 5% (45 cases); Young's modulus 18% low and 21% (29 cases); index 1% high and 3% (34 cases); dielectric constant κ 3% low and 37% (76 cases); Tauc gap 13% low and 23% (31 cases, and 1 with no value). Over amorphous materials of all sorts, they were 1% high and 2% for 50 bond lengths, and 1% high and 13% for 53 coordination numbers. No formation energy or thermal conductivity was compared.", "properties": {"density": {"bar": "met", "least_change_taken_as_resolved": "12%"}, "Young's modulus": {"bar": "missed, with an error in a change of 21% (23% among films), against a bar of 11% and 64% for predicting no change", "least_change_taken_as_resolved": "26%"}, "refractive index": {"bar": "missed, with an error in a change of 4.1% among films, against a bar of 3.5% and 19% for predicting no change", "least_change_taken_as_resolved": "7%"}, "dielectric constant κ": {"bar": "missed, with an error in a change of 37% (45% among films), against a bar of 15% and 90% for predicting no change", "least_change_taken_as_resolved": "57%"}, "Tauc gap": {"bar": "missed, with an error in a change of 23%, against a bar of 9% and 39% for predicting no change", "least_change_taken_as_resolved": "26%"}, "mean bond length": {"bar": "missed, with an error in a change of 2.7% among films, against a bar of 2% and 22% for predicting no change", "least_change_taken_as_resolved": "4%"}, "mean coordination number": {"bar": "missed, with an error in a change of 13% (15% among films), against a bar of 10% and 69% for predicting no change", "least_change_taken_as_resolved": "17%"}}}, "atoms_in_the_cell": {"Al": 6, "Ba": 2, "Hf": 25, "O": 67, "Si": 3}, "density_g_per_cm3": 7.824, "youngs_modulus_gpa": 132.084, "mean_coordination": 6.0, "mean_bond_length_angstrom": 2.093, "formation_energy_ev_per_atom": -3.588, "static_dielectric_constant": 15.005, "refractive_index": 1.967, "tauc_gap_ev": 5.767, "bulk_modulus_gpa": 118.325, "shear_modulus_gpa": 50.262, "electronic_dielectric_constant": 3.774, "hse06_gap_between_levels_at_gamma_ev": 5.375, "failures": [], "structure_from_the_learned_potential": {"cubic_cell_side_angstrom": 10.875, "positions_angstrom": {"Al": [[8.892, 5.833, 7.205], [9.12, 4.573, 9.769], [8.952, 2.669, 3.592], [5.774, 10.257, 0.331], [5.358, 7.968, 6.876], [8.006, 10.369, 2.627]], "Ba": [[10.525, 7.65, 0.567], [1.999, 3.057, 10.017]], "Hf": [[5.981, 4.136, 0.406], [3.61, 4.752, 2.419], [7.994, 8.159, 4.766], [10.069, 0.584, 5.673], [5.733, 5.292, 8.107], [9.872, 8.757, 7.793], [3.252, 5.194, 6.101], [10.695, 9.463, 3.575], [5.91, 1.685, 8.589], [9.205, 1.767, 8.478], [1.573, 2.111, 3.489], [5.214, 1.588, 2.955], [6.259, 7.199, 2.111], [7.306, 7.503, 9.973], [0.273, 3.746, 6.3], [3.431, 10.455, 8.771], [4.83, 9.8, 4.691], [3.9, 6.931, 10.269], [2.926, 7.97, 2.69], [3.65, 1.761, 6.3], [2.013, 9.104, 6.322], [0.335, 6.179, 4.048], [1.471, 6.549, 8.336], [8.335, 1.776, 0.683], [6.397, 4.831, 4.744]], "O": [[1.914, 6.517, 10.282], [6.924, 6.609, 4.032], [8.862, 10.058, 4.447], [4.428, 0.168, 1.359], [8.062, 5.789, 8.96], [5.845, 8.478, 0.307], [9.612, 3.083, 1.896], [10.761, 1.857, 7.066], [1.502, 4.831, 5.008], [10.55, 2.68, 4.453], [2.741, 9.101, 4.443], [9.978, 1.739, 10.272], [2.167, 7.044, 6.412], [8.447, 1.23, 2.682], [4.101, 9.196, 6.788], [3.562, 8.625, 9.429], [3.856, 1.636, 8.358], [7.963, 3.72, 10.793], [9.637, 3.828, 8.229], [10.379, 6.583, 8.207], [0.054, 9.507, 5.94], [7.303, 10.77, 0.964], [1.902, 0.856, 1.961], [6.06, 7.47, 8.352], [10.547, 4.713, 10.847], [7.949, 4.011, 3.964], [3.865, 0.722, 4.519], [10.339, 5.531, 2.445], [6.209, 10.863, 3.623], [7.463, 8.671, 2.827], [0.871, 7.949, 2.878], [8.885, 8.634, 9.533], [0.607, 0.371, 4.177], [1.274, 3.646, 1.978], [8.324, 1.561, 5.202], [4.976, 6.35, 6.294], [5.937, 2.594, 4.745], [5.77, 5.064, 2.241], [1.046, 8.671, 8.207], [2.485, 0.337, 10.35], [1.603, 4.576, 7.613], [3.929, 4.117, 0.511], [2.248, 6.083, 3.033], [7.229, 5.131, 6.615], [2.06, 2.542, 5.508], [2.502, 9.229, 1.212], [8.59, 7.622, 6.728], [2.421, 0.123, 7.022], [4.853, 8.418, 3.245], [3.72, 5.848, 8.476], [5.319, 10.777, 9.557], [4.298, 4.919, 4.353], [4.099, 6.777, 1.449], [9.881, 7.647, 4.361], [4.475, 3.71, 6.8], [9.99, 5.31, 5.812], [5.7, 3.545, 9.26], [6.336, 8.879, 5.732], [9.239, 10.747, 7.517], [6.249, 2.369, 1.407], [5.739, 5.914, 10.22], [3.539, 2.764, 2.986], [7.821, 6.755, 0.856], [5.715, 0.826, 6.545], [9.725, 9.802, 1.97], [7.549, 1.32, 9.642], [7.377, 2.414, 7.306]], "Si": [[2.791, 10.806, 1.023], [6.875, 1.811, 5.855], [10.67, 4.233, 1.538]]}}, "structure_relaxed_by_dft": {"cubic_cell_side_angstrom": 10.872, "positions_angstrom": {"Al": [[8.888, 5.842, 7.208], [9.125, 4.576, 9.768], [8.949, 2.667, 3.595], [5.762, 10.249, 0.332], [5.346, 7.955, 6.878], [7.995, 10.369, 2.637]], "Ba": [[10.533, 7.665, 0.565], [2.011, 3.064, 10.005]], "Hf": [[6.001, 4.148, 0.414], [3.614, 4.754, 2.418], [7.987, 8.162, 4.766], [10.056, 0.577, 5.679], [5.706, 5.268, 8.1], [9.879, 8.744, 7.795], [3.236, 5.183, 6.086], [10.693, 9.467, 3.579], [5.914, 1.679, 8.59], [9.21, 1.761, 8.484], [1.582, 2.104, 3.503], [5.209, 1.585, 2.941], [6.265, 7.195, 2.128], [7.298, 7.497, 9.964], [0.264, 3.751, 6.297], [3.431, 10.45, 8.747], [4.825, 9.805, 4.699], [3.916, 6.937, 10.28], [2.937, 7.978, 2.69], [3.661, 1.764, 6.288], [2.004, 9.1, 6.303], [0.356, 6.204, 4.056], [1.501, 6.561, 8.336], [8.337, 1.769, 0.685], [6.381, 4.83, 4.755]], "O": [[1.921, 6.527, 10.294], [6.917, 6.608, 4.045], [8.85, 10.059, 4.448], [4.42, 0.164, 1.363], [8.085, 5.801, 8.965], [5.822, 8.464, 0.302], [9.594, 3.095, 1.898], [10.76, 1.86, 7.06], [1.487, 4.814, 4.989], [10.55, 2.677, 4.451], [2.75, 9.112, 4.432], [9.991, 1.724, 10.276], [2.147, 7.033, 6.369], [8.437, 1.231, 2.687], [4.08, 9.177, 6.804], [3.553, 8.626, 9.428], [3.861, 1.64, 8.341], [7.971, 3.717, 10.782], [9.632, 3.823, 8.229], [10.395, 6.591, 8.197], [0.04, 9.492, 5.929], [7.287, 10.768, 0.972], [1.892, 0.851, 1.964], [6.052, 7.456, 8.348], [10.548, 4.713, 10.848], [7.932, 3.996, 3.983], [3.85, 0.73, 4.496], [10.357, 5.544, 2.45], [6.205, 10.859, 3.632], [7.46, 8.671, 2.823], [0.881, 7.956, 2.883], [8.886, 8.626, 9.529], [0.624, 0.373, 4.203], [1.271, 3.644, 1.983], [8.32, 1.559, 5.192], [4.961, 6.344, 6.28], [5.908, 2.59, 4.755], [5.765, 5.057, 2.256], [1.066, 8.672, 8.192], [2.486, 0.34, 10.337], [1.608, 4.584, 7.599], [3.943, 4.12, 0.503], [2.273, 6.1, 3.07], [7.222, 5.136, 6.627], [2.075, 2.57, 5.517], [2.499, 9.224, 1.202], [8.59, 7.628, 6.724], [2.433, 0.128, 6.988], [4.861, 8.416, 3.253], [3.706, 5.878, 8.468], [5.307, 10.776, 9.561], [4.291, 4.885, 4.355], [4.108, 6.77, 1.46], [9.868, 7.652, 4.343], [4.491, 3.731, 6.818], [9.983, 5.319, 5.82], [5.716, 3.534, 9.266], [6.321, 8.866, 5.734], [9.256, 10.739, 7.526], [6.248, 2.368, 1.395], [5.74, 5.906, 10.201], [3.543, 2.76, 2.961], [7.802, 6.73, 0.853], [5.71, 0.8, 6.533], [9.717, 9.809, 1.973], [7.553, 1.319, 9.645], [7.375, 2.395, 7.296]], "Si": [[2.782, 10.806, 1.015], [6.867, 1.796, 5.843], [10.665, 4.24, 1.544]]}}, "run_times": ["melt and quench on the learned potential PET-MAD-S 1.6 (with VASP's single points, to correct its pressure), 6 runs (97 to 103 atoms): 7,712 to 9,700 s each on 4 vCPUs (AMD EPYC).", "r²SCAN+rVV10 relaxation in VASP, 6 runs (97 to 103 atoms): 252 to 819 s each on 16 vCPUs (AMD EPYC, Intel Xeon).", "r²SCAN response to a field in VASP, 4 runs (100 to 103 atoms): 930 to 2,330 s each on 16 vCPUs (AMD EPYC, Intel Xeon).", "r²SCAN+rVV10 force constants in VASP, 4 runs (100 to 103 atoms): 620 to 1,050 s each on 16 vCPUs (AMD EPYC, Intel Xeon).", "r²SCAN+rVV10 elastic constants in VASP, 6 runs (97 to 103 atoms): 810 to 1,367 s each on 16 vCPUs (AMD EPYC, Intel Xeon).", "HSE06 levels in VASP, 4 runs (100 to 103 atoms): 206 to 249 s each on 16 vCPUs (Intel Xeon).", "r²SCAN optical spectrum in VASP, 4 runs (100 to 103 atoms): 601 to 921 s each on 16 vCPUs (Intel Xeon)."]}